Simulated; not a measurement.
{"formula": "KCu4AsS4", "space_group": "P2_1", "property": "relaxed structure and ground state", "method": {"name": "PBE", "program": "dft", "in_general": "The crystal is relaxed with density functional theory in a plane-wave PAW code, using PBE, a GGA functional, with spin. DFT starts from a learned potential's guess (PET-MAD or PET-OMat) where that lies near the starting structure, and from the starting structure too where the guess goes far. A few collinear magnetic orders are tried wherever a moment survives, and the relaxation keeps the starting symmetry unless such an order lowers it. All this is at 0 K, for perfectly ordered crystals, without zero-point energy, spin–orbit coupling, a Hubbard U or long-range dispersion forces."}, "values": {"volume_Å3_per_atom": 20.01, "density_g_per_cm3": 4.12, "formation_energy_eV_per_atom": -0.382, "band_gap_eV": 1.26, "least_direct_gap_eV": 1.28, "magnetic_order": "none"}, "structure": {"cell": {"a": 6.573, "b": 6.459, "c": 9.677, "beta": 103.12}, "sites": [["K", "2a", 0.1699, 0, 0.1363], ["Cu", "2a", 0.136, 0.499, 0.3894], ["Cu", "2a", 0.2054, 0.1505, 0.5478], ["Cu", "2a", 0.4184, 0.1237, 0.8754], ["Cu", "2a", 0.4783, 0.8595, 0.5136], ["As", "2a", 0.3014, 0.6514, 0.7447], ["S", "2a", 0.0382, 0.4509, 0.6008], ["S", "2a", 0.1124, 0.9156, 0.8077], ["S", "2a", 0.3488, 0.4496, 0.946], ["S", "2a", 0.4407, 0.6268, 0.3418]], "relaxed_in": "PBE", "starting_structure": "a measured one from the Crystallography Open Database", "before_relaxation": {"space_group": "P2_1", "cell": {"a": 6.616, "b": 6.387, "c": 9.557, "beta": 103.38}, "sites": [["K", "2a", 0.1787, 0, 0.1367], ["Cu", "2a", 0.1379, 0.4965, 0.3891], ["Cu", "2a", 0.2065, 0.1414, 0.5634], ["Cu", "2a", 0.426, 0.1211, 0.8755], ["Cu", "2a", 0.4773, 0.8515, 0.5144], ["As", "2a", 0.2947, 0.6365, 0.7478], ["S", "2a", 0.035, 0.4436, 0.6034], ["S", "2a", 0.1169, 0.9042, 0.8069], ["S", "2a", 0.3341, 0.4398, 0.9491], ["S", "2a", 0.4385, 0.6191, 0.3415]]}}, "measured": ["Measured at an unlisted temperature: a = 6.616 Å, b = 6.387 Å, c = 9.557 Å and β = 103.38° (Yao et al., Journal of Solid State Chemistry, 2012; COD 1562758). The relaxed volume is 1.8% larger. In the measured cell, the relaxed fractional coordinates put every atom within 0.15 Å of its measured place."], "notes_on_the_results": {"notes": ["Relaxed KCu₄AsS₄: space group P2_1, 20 atoms in the primitive cell, 20.01 Å³ per atom, 4.12 g/cm³", "Neighbours: K has 7 S at 3.16 to 3.77 Å, 2 Cu at 3.40 and 3.66 Å and 2 As at 3.54 and 3.67 Å [2 more S at 4.29 Å]. Cu1 has 4 S (3 at 2.28 to 2.31 and 1 at 3.15 Å) and 3 Cu (1 at 2.64, 1 at 2.65 and 1 at 2.70 Å) [CuS₄, with angles of 85 to 131°; 1 more S at 3.73 Å]. Cu2 has 4 S (3 at 2.29 to 2.34 and 1 at 3.11 Å) and 4 Cu at 2.64 to 2.70 Å. Cu3 has 4 S at 2.29 to 2.48 Å [CuS₄ tetrahedron, angles 103 to 113°]. Cu4 has 2 S at 2.21 Å (167° apart), 3 Cu (1 at 2.65, 1 at 2.66 and 1 at 2.67 Å) and 1 As at 3.06 Å. As has 3 S (1 at 2.27, 1 at 2.31 and 1 at 2.35 Å), 2 Cu at 3.06 and 3.33 Å and 1 K at 3.54 Å. S1 has 4 Cu (3 at 2.29 to 2.34 and 1 at 3.15 Å), 1 As at 2.35 Å and 1 K at 3.17 Å. S2 has 1 As at 2.27 Å, 3 Cu (1 at 2.28, 1 at 2.38 and 1 at 3.11 Å) and 2 K at 3.16 and 3.38 Å. S3 has 2 Cu at 2.29 and 2.32 Å, 1 As at 2.31 Å and 3 K (1 at 3.34, 1 at 3.45 and 1 at 3.77 Å). S4 has 5 Cu at 2.21 to 2.48 Å and 1 K at 3.37 Å.", "DFT ends in this structure both from the starting structure and from a learned potential's guess.", "Formation energy: −0.382 eV per atom, from bcc K (space group Im-3m), fcc Cu (space group Fm-3m), grey As (space group R-3m) and orthorhombic S₈ (space group Fddd).", "Magnetism: no moments survive from a start with parallel spins.", "Band gap (PBE): 1.26 eV, indirect, from a point near k = (0.13, 0, −0.07) to the zone-boundary point k = (0, 0, 0.5). The least direct gap is 1.28 eV, at a point near k = (0.2, 0, −0.2). Here k is in the reciprocal axes of the conventional cell."]}, "run_times": {"this_calculation": ["PBE single point, 3 runs (20 atoms): from 44 s (24 k-points, spin-polarised) to 64 s (90 k-points) on 4 vCPUs (Intel Xeon), summing to 2.6 min.", "PBE relaxation, 2 runs (20 atoms, 6 steps): 35 s (18 k-points) and 45 s (24 k-points) on 4 vCPUs (Intel Xeon).", "PBE single point with band energies (20 atoms, 24 k-points, bands at 85 k-points): 29 s on 16 vCPUs (AMD EPYC).", "PBE single point with band energies, 2 runs (20 atoms, 24 k-points): 21 s (bands at 10 k-points) and 59 s (bands at 40 k-points) on 4 vCPUs (Intel Xeon).", "Together these used 29 vCPU-minutes."]}}